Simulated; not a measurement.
{"formula": "LiCa2InGe2", "space_group": "Pnma", "property": "surface energy and band edges", "of": {"face": "(1 0 1)", "termination": "Li, with LiGe at 0.21 Å beneath it as cut"}, "method": {"name": "r²SCAN on a slab, with HSE06 for the band edges that are marked so", "program": "dft", "known_error": "In our tests on ten faces, ionisation energies were on average 0.4 eV off in HSE06 and 0.8 in r²SCAN, and up to 1.1 and 1.7 too low (MgO), and seven faces' affinities 0.3 and 0.4 eV off on average, and up to 0.9 and 1.2; the surface energy is untested."}, "notes": ["The band edges given are the crystal's own.", "The surface stress is rough: in our test on one face of a metal, it went from 0.8 to 1.9 N/m with the mesh and the thickness.", "The slab is bare and stoichiometric. A learned potential (PET-OMat) chose its cut and starting positions, from which r²SCAN relaxed it, with its middle held. A reconstruction may have been missed."], "caution": "Some of these results are doubtful; see the notes after them.", "structure": {"cell": {"a": 7.234, "b": 4.423, "c": 16.834}, "sites": [["Li", "4c", 0.0132, 0.25, 0.0671], ["Ca", "4c", 0.0094, 0.25, 0.7797], ["Ca", "4c", 0.1571, 0.25, 0.5625], ["In", "4c", 0.1587, 0.25, 0.3464], ["Ge", "4c", 0.2289, 0.25, 0.9363], ["Ge", "4c", 0.2765, 0.25, 0.1861]], "relaxed_in": "r²SCAN", "starting_structure": "a measured one from the Crystallography Open Database", "slab": {"atoms": 72, "thickness_A": 19.9, "surface_cell": {"a": 4.42, "b": 18.32, "gamma": 90.0}}}, "values": {"surface_energy_J_per_m2": 0.99, "ionisation_energy_eV": 3.16, "electron_affinity_eV": 2.96, "ionisation_energy_hse06_eV": 3.23, "electron_affinity_hse06_eV": 2.92, "work_function_eV": 3.47, "gap_at_face_eV": 0.0, "tensile_surface_stress_averaged_over_directions_N_per_m": 0.3, "outer_atoms_move_out_from_slab_middle_A": {"Li": -0.08}}, "ground_state": {"method": "r²SCAN", "program": "dft", "energy_above_hull_meV_per_atom": 0, "magnetic_order": "none"}, "notes_on_the_results": {"notes": ["The face has states of its own at the Fermi level. Moments or a larger reconstruction could open a gap and lower the energy.", "In the slab's middle the Fermi level lies 0.3 eV under the crystal's gap. In a thick crystal, charge would pass between the face and the inside and bend the bands, so the ionisation energy and the affinity may be too low by about as much.", "HSE06 was run on a mesh that is coarse for a slab with no gap, so its band edges are less sure.", "The cut breaks 9.9 Li–Ge (2.70 to 2.82 Å), 7.4 Ca–Ge (3.08 Å) and 2.5 In–Ge (2.83 Å) bonds per nm², besides 7.4 Li–Ca (3.25 to 3.38 Å), 4.9 Ca–Ca (3.68 to 3.75 Å), 4.9 Ca–In (3.45 Å), 4.9 Li–Li (3.17 Å) and 2.5 Li–In (2.95 Å) contacts, for the two new faces together.", "Another cut of this face gives 0.95 J/m².", "The remaining notes are on the crystal's structure and ground state.", "In r²SCAN, a gap as narrow as this crystal's is often half the real one, or less."]}, "run_times": {"this_property": ["The learned potential PET-OMat, first guess at the structure, which DFT may not use (24 atoms): 7 s on 4 vCPUs (Intel Xeon).", "The learned potential PET-OMat, screening and relaxations of candidate slabs, 3 runs (at most 128 atoms): from 61 s (1 face) to 6.5 min (15 faces) on 16 vCPUs, summing to 9.1 min.", "r²SCAN relaxation in a fixed cell, 15 runs (cell with vacuum): from 16 s (24 atoms, 45 k-points, 2 steps) to 2.8 min (72 atoms, 27 k-points, 4 steps) on 16 vCPUs, summing to 16 min.", "r²SCAN single point, 17 runs: from 17 s (48 atoms, 10 k-points, cell with vacuum) to 2.1 min (72 atoms, 52 k-points, cell with vacuum) on 16 vCPUs, summing to 17 min.", "r²SCAN single point (24 atoms, 15 k-points, cell with vacuum): 14 s on 4 vCPUs (AMD EPYC).", "r²SCAN single point with band energies (48 atoms, 104 k-points, bands at 26 k-points, cell with vacuum): 93 s on 16 vCPUs (AMD EPYC).", "r²SCAN single point with band energies, 2 runs (24 atoms, bands at 1 k-point): 18 s (30 k-points) and 29 s (32 k-points) on 4 vCPUs.", "HSE06 single point with band energies (24 atoms, 30 k-points, bands at 3 k-points): 72 s on 32 vCPUs (Intel Xeon).", "HSE06 single point with band energies, 2 runs (24 atoms, 30 k-points, bands at 4 k-points): 51 to 57 s each on 32 vCPUs (AMD EPYC).", "HSE06 single point, 5 runs (cell with vacuum): from 44 s (24 atoms, 15 k-points) to 6.3 min (48 atoms, 10 k-points) on 16 vCPUs, summing to 18 min.", "Together these used 18 vCPU-hours.", "These runs were for 5 cuts of its faces together."]}}